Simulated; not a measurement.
{"formula": "La2CuFeO6", "space_group": "C2/m", "property": "band gap", "method": {"name": "HSE06, without phonons or spin–orbit coupling", "program": "dft", "known_error": "In our tests on 44 magnetic insulators of 3d metals, HSE06 missed the measured gap, mostly an edge of absorption, by 0.7 eV on average, and was usually too wide."}, "notes": ["The least direct gap is taken within one spin.", "HSE06 can hold up moments and open a false gap in a compound that is really a metal, as many with one d electron or a mixed valence are.", "Coordinates of k are in the reciprocal axes of the conventional cell.", "The remaining notes are on the crystal's structure and ground state.", "r²SCAN+U can choose the wrong magnetic order, or give one to a crystal that really has none."], "structure": {"cell": {"a": 9.537, "b": 5.476, "c": 5.555, "beta": 125.58}, "sites": [["La", "4i", 0.2506, 0, 0.7562], ["Cu", "2a", 0, 0, 0], ["Fe", "2d", 0, 0.5, 0.5], ["O", "4i", 0.251, 0, 0.3234], ["O", "8j", 0.0394, 0.2506, 0.7882]], "relaxed_in": "r²SCAN+U (U = 2.5 eV on Fe)", "starting_structure": "a calculated one from the Alexandria database"}, "values": {"band_gap_eV": 1.31, "gap_type": "indirect", "valence_top_at": "zone-boundary point k = (1, 0, −0.5)", "conduction_bottom_at": "zone-boundary point k = (1, 0, 0)", "least_direct_gap_eV": 1.87, "least_direct_gap_at": "zone-boundary point k = (0, 0, 0.5)", "sizes_of_the_largest_moments_within_atomic_spheres_μB": {"Fe": 3.86, "Cu": 1.0}}, "ground_state": {"method": "r²SCAN+U", "program": "dft", "energy_above_hull_meV_per_atom": 0, "band_gap_eV": 0.52, "magnetic_order": "ferrimagnetic"}, "notes_on_the_results": {"notes": ["Both edges belong to the majority spin."]}, "run_times": {"this_property": ["HSE06 single point with band energies (10 atoms, 4×4×4 k-mesh, bands at 2 k-points, spin-polarised): 28 s on 16 vCPUs (AMD EPYC)."]}}